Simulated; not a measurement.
{"formula": "KAgHg2Cl6", "space_group": "C2/c", "property": "orbital make-up of the electronic states", "method": {"name": "r²SCAN+rVV10, with Löwdin's projections of the states", "program": "our DFT code", "known_error": "In our tests on 61 crystals, our DFT code and VASP agreed within 0.05 eV on a centre and 1 point on a share nine times in ten, but another choice of orbitals often changes a share by 10 to 60% of itself, and typically moves a centre by 0.1 eV, or by 0.3 for an early metal's d and 0.7 for a metal's p."}, "notes": ["Our DFT code projects the states on free atoms' orbitals, made orthogonal by Löwdin's method, and our own script averages over energy, so counts and shares are approximate.", "A shell's centre is the mean energy of the middle 80% of its filled states, over all its element's atoms, and its marks are the means around their 10% and 90% points. Its count includes its share of the bonds, so a formally empty shell has one too.", "Energies are from the valence-band top, and states are counted down to −12 eV, or −17 for K 3p, Hg 5d and Cl 3p. A shell may have gaps between its marks, so its centre is a mean and needn't be a level. Weight in a distant band can pull a mark far out, and the centre too.", "The shares of the highest filled and the lowest empty state are means over any states that are degenerate with them. Those within 0.3 eV can differ, since a flatter band nearby can outweigh that state.", "These states are calculated without spin–orbit coupling, which would split Hg 5d.", "The remaining notes are on the crystal's structure and ground state.", "r²SCAN+rVV10 puts Cu's and Ag's filled d levels too high, so such a compound's gap is typically 1 to 2 eV too narrow, and can close."], "caution": "Some of these results are doubtful; see the notes after them.", "structure": {"cell": {"a": 13.731, "b": 11.279, "c": 7.079, "beta": 103.98}, "sites": [["K", "4e", 0, 0.1811, 0.25], ["Ag", "4e", 0, 0.5376, 0.25], ["Hg", "8f", 0.2375, 0.3996, 0.1675], ["Cl", "8f", 0.1254, 0.0221, 0.6017], ["Cl", "8f", 0.1165, 0.2824, -0.0489], ["Cl", "8f", 0.1288, 0.3976, 0.4783]], "relaxed_in": "r²SCAN+rVV10", "starting_structure": "a calculated one from the Alexandria database"}, "values": {"filled_shells": {"K 3p": {"electrons_per_atom": 6.0, "centre_eV": -12.3, "lower_mark_eV": -12.3, "upper_mark_eV": -12.3}, "Ag 4d": {"electrons_per_atom": 9.9, "centre_eV": -1.68, "lower_mark_eV": -3.2, "upper_mark_eV": -0.3}, "Hg 5d": {"electrons_per_atom": 9.9, "centre_eV": -6.21, "lower_mark_eV": -7.0, "upper_mark_eV": -4.6}, "Cl 3p": {"electrons_per_atom": 5.6, "centre_eV": -2.55, "lower_mark_eV": -4.7, "upper_mark_eV": -1.1}}, "shares_within_0.3_eV_of_the_valence_band_top_percent": {"Ag 4d": 50, "Cl 3p": 48, "the rest": 2}, "shares_within_0.3_eV_of_the_conduction_band_bottom_percent": {"Cl 3p": 28, "Hg 5d": 4, "Ag 4d": 1, "the rest": 68}, "shares_of_the_highest_filled_state_percent": {"Cl 3p": 49, "Ag 4d": 49, "the rest": 1}, "shares_of_the_lowest_empty_state_percent": {"Cl 3p": 24, "Hg 5d": 4, "Ag 4d": 1, "the rest": 71}}, "ground_state": {"method": "r²SCAN+rVV10", "program": "our DFT code", "energy_above_hull_meV_per_atom": 21, "magnetic_order": "none"}, "notes_on_the_results": {"notes": ["The highest energy at which K 3p holds most of the states is −12.24 eV, and the next band begins 5.00 eV above that.", "The rest of the states lies in shells that aren't named, such as most elements' outer s, or in no orbital, as between the atoms. At the conduction-band bottom it is so large that the named shells are a poor description. Most metals' empty p shells aren't projected on, so their neighbours' counts and shares take in part of that weight.", "The remaining notes are on the crystal's structure and ground state.", "The crystal's relaxation moved far from the starting structure."]}, "run_times": {"this_property": ["Our DFT code, r²SCAN+rVV10 single point with density of states (20 atoms, 36 k-points, 392-point k-mesh for the density of states): 38 s on 16 vCPUs (AMD EPYC)."]}}